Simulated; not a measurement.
{"formula": "CrPd4Cu", "space_group": "P4/mmm", "property": "magnetic moments under pressure", "method": {"name": "r²SCAN, from cells of slightly less and more volume with the shape and atoms relaxed, at 0 K", "program": "dft", "known_error": "In our tests of r²SCAN on three strongly magnetic metals, the net moment's fall with pressure was within 12% of the measured one in two of them, but three times too small in YFe₂, and in 29 crystals whose d ln m/d ln V was 1 or more, another meta-GGA found no magnetic order in half, and typically differed by a factor of two in the rest."}, "notes": ["The remaining notes are on the crystal's structure and ground state.", "r²SCAN puts the magnetic metals Cr, Fe and Co too low in energy beside many of their compounds, so one that has been made can seem unstable, most of all where that element is among its competing phases.", "r²SCAN can give a metal moments that are too large, or that the real one lacks, and can choose the wrong order."], "structure": {"cell": {"a": 2.758, "c": 11.168}, "sites": [["Cr", "1a", 0, 0, 0], ["Pd", "2g", 0, 0, 0.3446], ["Pd", "2h", 0.5, 0.5, 0.1641], ["Cu", "1d", 0.5, 0.5, 0.5]], "relaxed_in": "r²SCAN", "starting_structure": "a calculated one from the Alexandria database"}, "values": {"log_moment_slope_with_log_volume": 0.84, "hydrostatic_bulk_modulus_GPa": 169}, "ground_state": {"method": "r²SCAN", "program": "dft", "energy_above_hull_meV_per_atom": 12, "magnetic_order": "antiferromagnetic"}, "notes_on_the_results": {"notes": ["With 2% less and more volume (steps of 0.02 in ln V), and the shape and atoms relaxed, in the same magnetic order, the pressure changes by +3.56 and −3.20 GPa, which is a bulk modulus of 169 GPa. Each 1% of volume changes a by 0.35% and c by 0.29%.", "The integral of the spin density's size, which is 0.62 μB per atom, changes by −1.70% when squeezed and by +1.64% when stretched, so d ln m/d ln V is 0.84."]}, "run_times": {"this_property": ["r²SCAN relaxation in a fixed cell, 7 runs (12 atoms, 486 k-points, spin-polarised): from 22 s (1 step) to 35 s (4 steps) on 16 vCPUs (Intel Xeon), summing to 3.4 min."]}}